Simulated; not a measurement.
{"series": "H₂ splitting across the bonds of amorphous SrTiO₃", "what_changes": "the bond", "about": "These values are gathered from the members' own records, and the series may have further members that aren't given here. A pair of members is compared in the methods that have both. The methods disagree on it if two put it in opposite orders, each by more than any stated margin, and it's otherwise too close to tell if one is within that margin. Signs are counted likewise. A percentage is null where the mean size is within the margin. Agreement between methods doesn't show that they're right.", "quantities": [{"quantity": "the lowest top over the free gas, in eV", "methods_and_checks": ["Plane-wave PAW DFT in VASP 6.6.1, at Γ, in periodic amorphous cells with no surface, which a learned potential quenched or annealed and DFT relaxed. The learned potential PET-MAD searched the bonds, and r²SCAN+rVV10 repeated a few. The other methods are single points at its structures. A molecule H–Y splits across a bond M–X, to give M–Y and X–H. It reacts, with no second one to help it, and energies have no zero-point term. A top is a path's highest saddle, and its barrier counts from the lowest minimum found before it, inside the film. A lowest value is among the few bonds that DFT repeated, and a typical one is a mean over about three near the potential's median. Energies over the free gas include the strain of making room in a cell of fixed volume, which a surface would spare, and which can outweigh the bonds' own energies in a dense film or for a large molecule. At a metal, Y usually ends among several cations, of which M is only one and needn't be the nearest, so a film's different bonds can give much the same products. In a silicate X may have no second Si, so that the reaction there cuts no bridge between two Si. These reactions missed our thin check against measurements: the lowest energies of reaction were about 1.1 eV (530%) too low, the measured ones lay between our lowest and typical ones, and one of three orders was wrong. In small molecules all four functionals put such tops about 0.2 eV (15%) under CCSD(T)'s, so their agreement doesn't bound the error. A typical value is also unsure by about 0.2 eV (11 to 27%), from the choice of bonds. In films with a metal, a harder search moved values by up to 0.4 eV (about half their size), and a large molecule's typical ones by far more."], "members": [{"member": "Sr–O", "note": "M and X stay bonded.", "r²SCAN+rVV10": 0.27, "r²SCAN": 0.39, "rev-vdW-DF2": 0.38, "PBE0-D3(BJ)": 0.14}, {"member": "Ti–O", "note": "M and X stay bonded.", "r²SCAN+rVV10": 0.73, "r²SCAN": 0.85, "rev-vdW-DF2": 0.85, "PBE0-D3(BJ)": 0.62}], "agreement": {"margin": 0.1, "all methods": {"on_each_member's_sign": {"agree": 2, "disagree": 0}, "on_each_pair's_order": {"agree": 1, "disagree": 0}}, "r²SCAN against r²SCAN+rVV10": {"on_each_member's_sign": {"agree": 2, "disagree": 0}, "on_each_pair's_order": {"agree": 1, "disagree": 0}, "mean_difference": 0.12, "mean_absolute_difference_as_percent_of_the_mean_size": 24.0, "mean_absolute_difference_in_changes_between_members_as_percent_of_their_mean_size": 0.0}, "rev-vdW-DF2 against r²SCAN+rVV10": {"on_each_member's_sign": {"agree": 2, "disagree": 0}, "on_each_pair's_order": {"agree": 1, "disagree": 0}, "mean_difference": 0.115, "mean_absolute_difference_as_percent_of_the_mean_size": 23.0, "mean_absolute_difference_in_changes_between_members_as_percent_of_their_mean_size": 2.2}, "PBE0-D3(BJ) against r²SCAN+rVV10": {"on_each_member's_sign": {"agree": 2, "disagree": 0}, "on_each_pair's_order": {"agree": 1, "disagree": 0}, "mean_difference": -0.12, "mean_absolute_difference_as_percent_of_the_mean_size": 24.0, "mean_absolute_difference_in_changes_between_members_as_percent_of_their_mean_size": 4.3}}}, {"quantity": "the barrier at the bond with the lowest top, in eV", "methods_and_checks": ["Plane-wave PAW DFT in VASP 6.6.1, at Γ, in periodic amorphous cells with no surface, which a learned potential quenched or annealed and DFT relaxed. The learned potential PET-MAD searched the bonds, and r²SCAN+rVV10 repeated a few. The other methods are single points at its structures. A molecule H–Y splits across a bond M–X, to give M–Y and X–H. It reacts, with no second one to help it, and energies have no zero-point term. A top is a path's highest saddle, and its barrier counts from the lowest minimum found before it, inside the film. A lowest value is among the few bonds that DFT repeated, and a typical one is a mean over about three near the potential's median. Energies over the free gas include the strain of making room in a cell of fixed volume, which a surface would spare, and which can outweigh the bonds' own energies in a dense film or for a large molecule. At a metal, Y usually ends among several cations, of which M is only one and needn't be the nearest, so a film's different bonds can give much the same products. In a silicate X may have no second Si, so that the reaction there cuts no bridge between two Si. These reactions missed our thin check against measurements: the lowest energies of reaction were about 1.1 eV (530%) too low, the measured ones lay between our lowest and typical ones, and one of three orders was wrong. In small molecules all four functionals put such tops about 0.2 eV (15%) under CCSD(T)'s, so their agreement doesn't bound the error. A typical value is also unsure by about 0.2 eV (11 to 27%), from the choice of bonds. In films with a metal, a harder search moved values by up to 0.4 eV (about half their size), and a large molecule's typical ones by far more."], "members": [{"member": "Sr–O", "note": "M and X stay bonded.", "r²SCAN+rVV10": 0.24, "r²SCAN": 0.25, "rev-vdW-DF2": 0.27, "PBE0-D3(BJ)": 0.22}, {"member": "Ti–O", "note": "M and X stay bonded.", "r²SCAN+rVV10": 0.43, "r²SCAN": 0.43, "rev-vdW-DF2": 0.47, "PBE0-D3(BJ)": 0.43}], "agreement": {"margin": 0.1, "all methods": {"on_each_member's_sign": {"agree": 2, "disagree": 0}, "on_each_pair's_order": {"agree": 1, "disagree": 0}}, "r²SCAN against r²SCAN+rVV10": {"on_each_member's_sign": {"agree": 2, "disagree": 0}, "on_each_pair's_order": {"agree": 1, "disagree": 0}, "mean_difference": 0.005, "mean_absolute_difference_as_percent_of_the_mean_size": 1.5, "mean_absolute_difference_in_changes_between_members_as_percent_of_their_mean_size": 5.3}, "rev-vdW-DF2 against r²SCAN+rVV10": {"on_each_member's_sign": {"agree": 2, "disagree": 0}, "on_each_pair's_order": {"agree": 1, "disagree": 0}, "mean_difference": 0.035, "mean_absolute_difference_as_percent_of_the_mean_size": 10.4, "mean_absolute_difference_in_changes_between_members_as_percent_of_their_mean_size": 5.3}, "PBE0-D3(BJ) against r²SCAN+rVV10": {"on_each_member's_sign": {"agree": 2, "disagree": 0}, "on_each_pair's_order": {"agree": 1, "disagree": 0}, "mean_difference": -0.01, "mean_absolute_difference_as_percent_of_the_mean_size": 3.0, "mean_absolute_difference_in_changes_between_members_as_percent_of_their_mean_size": 10.5}}}, {"quantity": "the lowest energy of reaction, in eV", "methods_and_checks": ["Plane-wave PAW DFT in VASP 6.6.1, at Γ, in periodic amorphous cells with no surface, which a learned potential quenched or annealed and DFT relaxed. The learned potential PET-MAD searched the bonds, and r²SCAN+rVV10 repeated a few. The other methods are single points at its structures. A molecule H–Y splits across a bond M–X, to give M–Y and X–H. It reacts, with no second one to help it, and energies have no zero-point term. A top is a path's highest saddle, and its barrier counts from the lowest minimum found before it, inside the film. A lowest value is among the few bonds that DFT repeated, and a typical one is a mean over about three near the potential's median. Energies over the free gas include the strain of making room in a cell of fixed volume, which a surface would spare, and which can outweigh the bonds' own energies in a dense film or for a large molecule. At a metal, Y usually ends among several cations, of which M is only one and needn't be the nearest, so a film's different bonds can give much the same products. In a silicate X may have no second Si, so that the reaction there cuts no bridge between two Si. These reactions missed our thin check against measurements: the lowest energies of reaction were about 1.1 eV (530%) too low, the measured ones lay between our lowest and typical ones, and one of three orders was wrong. In small molecules all four functionals put such tops about 0.2 eV (15%) under CCSD(T)'s, so their agreement doesn't bound the error. A typical value is also unsure by about 0.2 eV (11 to 27%), from the choice of bonds. In films with a metal, a harder search moved values by up to 0.4 eV (about half their size), and a large molecule's typical ones by far more."], "members": [{"member": "Sr–O", "note": "H₂ might instead reduce the cations, with both H on O, which wasn't searched, and may end far lower. M and X stay bonded.", "r²SCAN+rVV10": 0.08, "r²SCAN": 0.21, "rev-vdW-DF2": 0.22, "PBE0-D3(BJ)": -0.14}, {"member": "Ti–O", "note": "H₂ might instead reduce the cations, with both H on O, which wasn't searched, and may end far lower. M and X stay bonded.", "r²SCAN+rVV10": 0.09, "r²SCAN": 0.22, "rev-vdW-DF2": 0.27, "PBE0-D3(BJ)": -0.1}], "agreement": {"margin": 0.1, "all methods": {"on_each_member's_sign": {"agree": 0, "disagree": 1, "too_close_to_tell": 1}, "on_each_pair's_order": {"agree": 0, "disagree": 0, "too_close_to_tell": 1}}, "r²SCAN against r²SCAN+rVV10": {"on_each_member's_sign": {"agree": 0, "disagree": 0, "too_close_to_tell": 2}, "on_each_pair's_order": {"agree": 0, "disagree": 0, "too_close_to_tell": 1}, "mean_difference": 0.13, "mean_absolute_difference_as_percent_of_the_mean_size": null, "mean_absolute_difference_in_changes_between_members_as_percent_of_their_mean_size": null}, "rev-vdW-DF2 against r²SCAN+rVV10": {"on_each_member's_sign": {"agree": 0, "disagree": 0, "too_close_to_tell": 2}, "on_each_pair's_order": {"agree": 0, "disagree": 0, "too_close_to_tell": 1}, "mean_difference": 0.16, "mean_absolute_difference_as_percent_of_the_mean_size": null, "mean_absolute_difference_in_changes_between_members_as_percent_of_their_mean_size": null}, "PBE0-D3(BJ) against r²SCAN+rVV10": {"on_each_member's_sign": {"agree": 0, "disagree": 0, "too_close_to_tell": 2}, "on_each_pair's_order": {"agree": 0, "disagree": 0, "too_close_to_tell": 1}, "mean_difference": -0.205, "mean_absolute_difference_as_percent_of_the_mean_size": null, "mean_absolute_difference_in_changes_between_members_as_percent_of_their_mean_size": null}}}, {"quantity": "a typical top over the free gas, in eV", "methods_and_checks": ["Plane-wave PAW DFT in VASP 6.6.1, at Γ, in periodic amorphous cells with no surface, which a learned potential quenched or annealed and DFT relaxed. The learned potential PET-MAD searched the bonds, and r²SCAN+rVV10 repeated a few. The other methods are single points at its structures. A molecule H–Y splits across a bond M–X, to give M–Y and X–H. It reacts, with no second one to help it, and energies have no zero-point term. A top is a path's highest saddle, and its barrier counts from the lowest minimum found before it, inside the film. A lowest value is among the few bonds that DFT repeated, and a typical one is a mean over about three near the potential's median. Energies over the free gas include the strain of making room in a cell of fixed volume, which a surface would spare, and which can outweigh the bonds' own energies in a dense film or for a large molecule. At a metal, Y usually ends among several cations, of which M is only one and needn't be the nearest, so a film's different bonds can give much the same products. In a silicate X may have no second Si, so that the reaction there cuts no bridge between two Si. These reactions missed our thin check against measurements: the lowest energies of reaction were about 1.1 eV (530%) too low, the measured ones lay between our lowest and typical ones, and one of three orders was wrong. In small molecules all four functionals put such tops about 0.2 eV (15%) under CCSD(T)'s, so their agreement doesn't bound the error. A typical value is also unsure by about 0.2 eV (11 to 27%), from the choice of bonds. In films with a metal, a harder search moved values by up to 0.4 eV (about half their size), and a large molecule's typical ones by far more."], "members": [{"member": "Sr–O", "note": "It's over 3 bonds. The potential found a path of this reaction's own at only 14 of 24 random bonds. M and X stay bonded at 3 of them.", "r²SCAN+rVV10": 1.65, "r²SCAN": 1.77, "rev-vdW-DF2": 1.75, "PBE0-D3(BJ)": 1.53}, {"member": "Ti–O", "note": "It's over 3 bonds. M and X stay bonded at 2 of them.", "r²SCAN+rVV10": 1.7, "r²SCAN": 1.83, "rev-vdW-DF2": 1.79, "PBE0-D3(BJ)": 1.66}], "agreement": {"margin": 0.1, "all methods": {"on_each_member's_sign": {"agree": 2, "disagree": 0}, "on_each_pair's_order": {"agree": 0, "disagree": 0, "too_close_to_tell": 1}}, "r²SCAN against r²SCAN+rVV10": {"on_each_member's_sign": {"agree": 2, "disagree": 0}, "on_each_pair's_order": {"agree": 0, "disagree": 0, "too_close_to_tell": 1}, "mean_difference": 0.125, "mean_absolute_difference_as_percent_of_the_mean_size": 7.5, "mean_absolute_difference_in_changes_between_members_as_percent_of_their_mean_size": null}, "rev-vdW-DF2 against r²SCAN+rVV10": {"on_each_member's_sign": {"agree": 2, "disagree": 0}, "on_each_pair's_order": {"agree": 0, "disagree": 0, "too_close_to_tell": 1}, "mean_difference": 0.095, "mean_absolute_difference_as_percent_of_the_mean_size": 5.7, "mean_absolute_difference_in_changes_between_members_as_percent_of_their_mean_size": null}, "PBE0-D3(BJ) against r²SCAN+rVV10": {"on_each_member's_sign": {"agree": 2, "disagree": 0}, "on_each_pair's_order": {"agree": 0, "disagree": 0, "too_close_to_tell": 1}, "mean_difference": -0.08, "mean_absolute_difference_as_percent_of_the_mean_size": 4.8, "mean_absolute_difference_in_changes_between_members_as_percent_of_their_mean_size": null}}}, {"quantity": "a typical energy of reaction, in eV", "methods_and_checks": ["Plane-wave PAW DFT in VASP 6.6.1, at Γ, in periodic amorphous cells with no surface, which a learned potential quenched or annealed and DFT relaxed. The learned potential PET-MAD searched the bonds, and r²SCAN+rVV10 repeated a few. The other methods are single points at its structures. A molecule H–Y splits across a bond M–X, to give M–Y and X–H. It reacts, with no second one to help it, and energies have no zero-point term. A top is a path's highest saddle, and its barrier counts from the lowest minimum found before it, inside the film. A lowest value is among the few bonds that DFT repeated, and a typical one is a mean over about three near the potential's median. Energies over the free gas include the strain of making room in a cell of fixed volume, which a surface would spare, and which can outweigh the bonds' own energies in a dense film or for a large molecule. At a metal, Y usually ends among several cations, of which M is only one and needn't be the nearest, so a film's different bonds can give much the same products. In a silicate X may have no second Si, so that the reaction there cuts no bridge between two Si. These reactions missed our thin check against measurements: the lowest energies of reaction were about 1.1 eV (530%) too low, the measured ones lay between our lowest and typical ones, and one of three orders was wrong. In small molecules all four functionals put such tops about 0.2 eV (15%) under CCSD(T)'s, so their agreement doesn't bound the error. A typical value is also unsure by about 0.2 eV (11 to 27%), from the choice of bonds. In films with a metal, a harder search moved values by up to 0.4 eV (about half their size), and a large molecule's typical ones by far more."], "members": [{"member": "Sr–O", "note": "It's over 3 bonds. The potential found a path of this reaction's own at only 14 of 24 random bonds. M and X stay bonded at 3 of them.", "r²SCAN+rVV10": 1.2, "r²SCAN": 1.32, "rev-vdW-DF2": 1.3, "PBE0-D3(BJ)": 1.05}, {"member": "Ti–O", "note": "It's over 3 bonds. M and X stay bonded at 2 of them.", "r²SCAN+rVV10": 1.1, "r²SCAN": 1.23, "rev-vdW-DF2": 1.23, "PBE0-D3(BJ)": 0.96}], "agreement": {"margin": 0.1, "all methods": {"on_each_member's_sign": {"agree": 2, "disagree": 0}, "on_each_pair's_order": {"agree": 0, "disagree": 0, "too_close_to_tell": 1}}, "r²SCAN against r²SCAN+rVV10": {"on_each_member's_sign": {"agree": 2, "disagree": 0}, "on_each_pair's_order": {"agree": 0, "disagree": 0, "too_close_to_tell": 1}, "mean_difference": 0.125, "mean_absolute_difference_as_percent_of_the_mean_size": 10.9, "mean_absolute_difference_in_changes_between_members_as_percent_of_their_mean_size": null}, "rev-vdW-DF2 against r²SCAN+rVV10": {"on_each_member's_sign": {"agree": 2, "disagree": 0}, "on_each_pair's_order": {"agree": 0, "disagree": 0, "too_close_to_tell": 1}, "mean_difference": 0.115, "mean_absolute_difference_as_percent_of_the_mean_size": 10.0, "mean_absolute_difference_in_changes_between_members_as_percent_of_their_mean_size": null}, "PBE0-D3(BJ) against r²SCAN+rVV10": {"on_each_member's_sign": {"agree": 2, "disagree": 0}, "on_each_pair's_order": {"agree": 0, "disagree": 0, "too_close_to_tell": 1}, "mean_difference": -0.145, "mean_absolute_difference_as_percent_of_the_mean_size": 12.6, "mean_absolute_difference_in_changes_between_members_as_percent_of_their_mean_size": null}}}]}